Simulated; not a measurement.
{"formula": "HfTi2AuN", "space_group": "P4/mmm", "property": "plasma frequency and Fermi velocity", "method": {"name": "r²SCAN", "program": "The DFT code and BoltzTraP2 26.3.1", "known_error": "In our tests on 28 metals, its plasma frequencies missed the measured ones by 13% in the median and were mostly too high, most of all in the magnets Fe and FeSn, at 1.7 and 2.6 times the measured."}, "notes": ["BoltzTraP2 interpolated the bands from 324 irreducible k-points. The sums over the Fermi surface are at 300 K, without spin–orbit coupling. The plasma frequency is Drude's, unscreened. All electrons are taken to have one mean free path λ, which isn't calculated. Correlations that make electrons heavier are left out.", "These are the figures of the magnetic order that is given, and can change much with that order.", "The remaining notes are on the crystal's structure and ground state.", "r²SCAN can give a metal moments that are too large, or that the real one lacks, and can choose the wrong order."], "structure": {"cell": {"a": 4.118, "c": 4.417}, "sites": [["Hf", "1a", 0, 0, 0], ["Ti", "2e", 0, 0.5, 0.5], ["Au", "1c", 0.5, 0.5, 0], ["N", "1b", 0, 0, 0.5]], "relaxed_in": "r²SCAN", "starting_structure": "a calculated one from the Alexandria database"}, "values": {"plasma_frequency_eV": 2.89, "rms_fermi_velocity_1e5_m_per_s": 3.35, "resistivity_times_mean_free_path_1e-16_ohm_m2": 22.2, "lowest_plasma_frequency_eV": 2.28, "highest_plasma_frequency_eV": 3.15, "resistivity_times_mean_free_path_along_best_axis_1e-16_ohm_m2": 18.6, "resistivity_times_mean_free_path_along_worst_axis_1e-16_ohm_m2": 36.4}, "ground_state": {"method": "r²SCAN", "program": "dft", "energy_above_hull_meV_per_atom": 16, "magnetic_order": "antiferromagnetic"}, "notes_on_the_results": {"notes": ["The plasma frequency is 3.15 eV in the ab plane and 2.28 along c, with a root mean square of 2.89. On their own k-mesh, these sums have 0.43 states per eV and atom at the Fermi level.", "The resistivity times λ is 18.6 × 10⁻¹⁶ Ω m² in the ab plane and 36.4 along c, with a harmonic mean of 22.2."]}, "run_times": {"this_property": ["r²SCAN single point with band energies, 5 runs (10 atoms, 576 k-points, spin-polarised): from 15 s (bands at 60 k-points) to 40 s (bands at 320 k-points) on 16 vCPUs (AMD EPYC), summing to 2.4 min.", "BoltzTraP2, band interpolation and Boltzmann transport, 3 runs (10 atoms): from 5 s (10 bands, 60 irreducible k-points) to 7 s (12 bands, 324 irreducible k-points) on 4 vCPUs (AMD EPYC), summing to 17 s.", "Together these used 39 vCPU-minutes."]}}